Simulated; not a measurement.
{"material": "amorphous Ge₂₇Sb₁₀Se₃₄Te₂₉", "nominal_atomic_percent": {"Ge": 27.0, "Sb": 10.0, "Se": 34.0, "Te": 29.0}, "how_its_cells_were_made": "A learned potential (a NEP) cooled 6 melts of about 100 atoms (starting temperature 1200 K) at 0.7 K/ps, under 0.3 GPa, and another, PET-MAD, annealed them. VASP, in r²SCAN+rVV10 without spin, then relaxed each glass's atoms and volume at 0 K. The melts were cooled under a load, which was chosen to bring six trial glasses near their measured densities. So fast a quench leaves more disorder than a real glass has, and the composition may really crystallise or unmix.", "cell": "Number 3 of 6. One cell's values scatter about the glass's.", "atoms_in_the_cell": {"Ge": 27, "Sb": 10, "Se": 34, "Te": 29}, "structure": {"method": "A learned potential's quench, last relaxed in r²SCAN+rVV10 by our DFT code.", "cubic_cell_side_angstrom": 14.769, "positions_angstrom": {"Ge": [[11.43, 13.9, 11.52], [0.62, 4.53, 12.37], [2.34, 13.3, 4.37], [1.64, 14.29, 7.32], [4.82, 3.6, 4.11], [2.8, 13.78, 10.48], [12.04, 5.18, 6.38], [6.44, 10.34, 4.44], [2.88, 9.31, 5.0], [9.87, 5.7, 12.4], [7.7, 5.14, 2.04], [3.65, 6.57, 10.97], [2.83, 4.3, 1.2], [0.68, 8.09, 2.44], [10.87, 13.76, 1.04], [1.6, 1.83, 8.23], [10.13, 11.88, 4.29], [12.55, 2.38, 7.58], [9.5, 9.37, 11.15], [12.89, 7.07, 14.08], [6.96, 13.03, 10.88], [3.09, 6.76, 4.78], [14.23, 8.05, 5.82], [1.1, 8.81, 12.75], [8.46, 6.9, 13.99], [9.39, 0.66, 6.37], [13.71, 0.01, 14.26]], "Sb": [[11.15, 4.68, 2.54], [13.1, 11.11, 13.59], [0.77, 0.98, 2.27], [5.49, 14.4, 14.24], [5.37, 1.07, 7.25], [6.67, 7.64, 10.08], [3.75, 10.68, 11.43], [8.43, 3.22, 5.83], [7.5, 11.68, 1.36], [8.89, 1.8, 13.06]], "Se": [[13.77, 14.03, 12.01], [0.6, 6.38, 4.53], [10.38, 1.16, 11.0], [11.59, 9.02, 14.36], [4.9, 9.83, 6.18], [5.59, 5.31, 11.17], [1.12, 9.99, 10.76], [1.02, 12.89, 9.12], [10.85, 4.0, 8.11], [1.15, 3.49, 2.68], [0.58, 9.92, 14.75], [3.65, 13.33, 6.36], [7.62, 14.66, 0.85], [14.21, 2.22, 9.25], [6.38, 1.7, 4.84], [4.18, 8.25, 9.34], [1.81, 5.27, 10.3], [2.59, 12.87, 12.61], [10.06, 11.08, 2.05], [8.99, 3.14, 2.4], [10.58, 6.03, 4.75], [13.36, 3.36, 5.56], [14.32, 7.05, 12.17], [8.18, 9.13, 13.22], [2.76, 4.43, 13.61], [0.28, 14.1, 5.38], [13.08, 6.94, 7.59], [11.56, 0.25, 7.42], [13.36, 12.86, 0.99], [4.75, 12.7, 9.52], [11.81, 4.98, 13.54], [3.15, 0.11, 2.79], [8.68, 3.9, 11.47], [1.11, 0.91, 14.48]], "Te": [[2.32, 11.05, 3.1], [6.26, 12.78, 3.61], [2.95, 1.61, 10.44], [7.85, 10.54, 9.54], [10.1, 7.0, 10.22], [11.52, 12.48, 9.34], [6.38, 9.02, 2.2], [6.08, 11.77, 13.19], [6.58, 5.67, 4.26], [3.51, 8.01, 13.22], [14.05, 6.09, 1.34], [7.39, 6.93, 7.46], [6.35, 1.11, 11.94], [10.27, 12.48, 13.35], [12.66, 11.58, 4.88], [12.72, 9.02, 3.89], [9.57, 7.02, 1.69], [1.11, 9.68, 6.93], [8.73, 10.22, 5.73], [3.32, 6.78, 2.05], [9.9, 14.47, 3.96], [11.85, 1.56, 0.28], [7.61, 14.03, 7.66], [6.86, 3.36, 8.3], [5.03, 5.24, 7.23], [2.82, 3.18, 6.4], [6.47, 5.22, 14.54], [11.99, 10.14, 10.66], [4.98, 2.85, 1.46]]}}, "density": {"method": "The volume that VASP's r²SCAN+rVV10 gave after the learned potential's quench.", "known_error": "It was about 4% under the measured density in 32 chalcogenide glasses and films.", "g_per_cm3": 4.93}, "thermal_conductivity": {"method": "Calculated by the harmonic theory of Allen and Feldman, in r²SCAN+rVV10 without spin, by our plane-wave PAW DFT code. That relaxed the cell's atoms again at its volume, to 0.003 eV/Å, and found its force constants by perturbation theory, at 300 eV and Γ. They were interpolated to 4×4×4 wavevectors, with the long-ranged forces of the Born charges. A mode's diffusivity sums its couplings to the others by the heat flux, and we gave that sum's delta function a Gaussian's standard deviation of 0.34 meV, which is four spacings of the lower half of the modes. The modes have Bose–Einstein statistics, and the structure is frozen at every temperature. Anharmonicity, the long free paths of sound waves, any electrons' heat and a film's interfaces are left out.", "known_error": "It usually reads low, and it failed its check on changes. For about 35 chalcogenide glasses and films at room temperature, it gave a median of about 0.75 of the measured value, and 0.6 to 1.15 for eight in ten. Most bulk selenides read about 0.7, as did Ge₂Sb₂Te₅, the best-measured film, while one laboratory's films and two Te-rich glasses mostly read high. It followed the changes among bulk Ge–Ga–Se glasses, but among like tellurides it did worse than assuming none. Other temperatures are unchecked, and many such glasses soften or crystallise below 600 K.", "at_300_k_w_per_m_k": 0.137, "along_x_y_and_z_at_300_k_w_per_m_k": [0.146, 0.154, 0.112], "by_temperature_w_per_m_k": {"100 K": 0.126, "150 K": 0.133, "200 K": 0.135, "250 K": 0.136, "300 K": 0.137, "400 K": 0.138, "500 K": 0.138, "600 K": 0.138}}, "dielectric_response": {"method": "Perturbation theory in r²SCAN+rVV10 by our DFT code, on one shifted k-point, with the ions' part from the harmonic modes at Γ. One soft mode can dominate that part in a cell.", "known_error": "These weren't checked against measurements, and defect levels in a quenched cell's gap can inflate them. In 99 chalcogenide cells the electronic constant was a median 6% above that of a method in VASP, and the static one 9%. In this cell, the program warned that the k-points may be too few for this response.", "electronic_dielectric_constant": 10.6, "static_dielectric_constant": 19.5, "mean_born_charges_e": {"Ge": 2.24, "Sb": 3.07, "Se": -1.79, "Te": -1.05}}, "run_times": ["r²SCAN+rVV10 relaxation, perturbation theory with a field and Allen–Feldman sums in our DFT code (100 atoms): 1,246 s on 16 vCPUs (AMD EPYC)."]}